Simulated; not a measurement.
{"property": "how strain changes a hop's barrier", "host": "zinc-blende ZnTe", "formula": "ZnTe", "defect": "an interstitial H", "symbol": "H_i", "method": "Plane-wave PAW DFT, in a supercell of 256 sites with one k-point away from Γ, Gaussian smearing of 0.01 eV and no symmetry, at 0 K and without vibrations, dispersion or spin–orbit coupling. The starts are the lowest form and the highest saddle of the lowest path for long-range travel that a search with elastic bands had found in r²SCAN, without strain and with an older build. r²SCAN relaxed the atoms to 0.005 eV/Å without strain, and to 0.01 at each strain of the series. The saddle, to twice those forces, came from a minimum-mode search that tested its curvature and order once but not its ends, and was mostly followed by relaxations across that mode and our own Newton steps along it. HSE06 and PBEsol each moved the atoms again, without strain. Each method has its own lattice and elastic constants, and its cutoff's middle is 570 eV in r²SCAN, 510 eV in HSE06 and 510 eV in PBEsol. Each relaxed cell was searched for lower electronic states. A strained one starts from the unstrained structure and magnetic order, so another form may come lower under strain. Dipoles come from the stress less the perfect supercell's, averaged over the defect's own symmetry. Charged formation energies have Kumagai and Oba's correction, with r²SCAN's static permittivity and its slope in the strain. Their dipoles take the band edge's own slope, in place of the program's estimated offset. A barrier is a plain difference of energies.", "known_error": "This kind missed its check against measurements. The main methods missed five measured migration volumes, all small, by 93% of their mean size on average. Only one was in a host with a gap, germanium, where r²SCAN has the right sign but over twice the size. No saddle's anisotropy was checked. A migration volume can depend on the supercell's size, mostly in oxides and Ge. In r²SCAN a larger supercell changed 13 of 77 migration volumes by over 10% and 0.5 Å³, with a median of 19% among those. Ten of them were among the 32 in oxides, and two among the five in Ge.", "definitions": "Strain and stress are positive in tension. The conventional cell's a lies along x and its b in the plane of x and y, and tensors are listed as xx, yy, zz, yz, xz and xy. The elastic dipole is minus the formation energy's slope in the strain, with the atoms' chemical potentials fixed. The relaxation volume is that energy's slope in the pressure, where 1 Å³ is 6.24 meV/GPa. It's the crystal's change of volume at a fixed number of sites. An atom's listed neighbours are only its nearest, and may leave out bonds that are over about a tenth longer. A charged defect's values depend on where its electrons go, and have the Fermi level tied to the valence band's top unless they name the conduction band. Where a strain splits either edge, dipoles and slopes take its mean. The barrier is the saddle's energy over the lowest form's, which needn't lie beside it, and leaves out the defect's formation. The migration dipole is the saddle's less the mean over the lowest form's orientations, and a positive migration volume means that pressure raises the barrier. Under biaxial strain the crystal is a film on the named plane with a free face, and under uniaxial stress a bar along the named direction with free sides, both by linear elasticity. Slopes are for the printed orientation under each equivalent plane or direction. The series takes at each sign the one that lowers the energy most, as if the defect could turn, and does so for the form and the saddle separately, so it gives the easiest copy of this hop, which needn't be enough for long-range travel. The barrier's slopes hold only while a strain splits the lowest form's orientations by less than kT.", "notes": ["Another saddle on the path lay within 0.15 eV of this one, and could become the highest under strain.", "This charge needn't be the stable one at a given Fermi level."], "host_crystal": {"space_group": "F-43m", "a_b_c_Å": {"r²SCAN": [6.114, 6.114, 6.114], "HSE06": [6.146, 6.146, 6.146], "PBEsol": [6.066, 6.066, 6.066]}, "volume_per_atom_Å3": {"r²SCAN": 28.57, "HSE06": 29.02, "PBEsol": 27.9}, "bulk_modulus_GPa": {"r²SCAN": 50, "HSE06": 48, "PBEsol": 50}, "elastic_constants_in_r²SCAN_GPa": {"C11": 72, "C12": 39, "C44": 34}, "band_gap_eV": {"r²SCAN": 1.8, "HSE06": 2.16, "PBEsol": 1.24}, "gap_under_pressure_meV_per_GPa": {"r²SCAN": 100.9, "HSE06": 109.3, "PBEsol": 94.1}}, "lowest_form": {"charge": 1, "net_spin_μB": 0, "structure_in_r²SCAN": {"point_group_within_0.04_Å": "3m", "in_words": "One H lies between the sites, with 1 Te at 1.68 Å and 1 Zn at 2.01 Å. The host's other largest moves are Zn by 0.66 Å and Te by 0.39 Å.", "nearest_atoms_Å": ["H 0.00 0.00 0.00", "Te 0.97 0.97 -0.97", "Zn -1.16 -1.16 1.16"]}, "Bader_charges_and_volumes_in_r²SCAN": "H -0.24 e and 8.3 Å³; the perfect host's Te -0.61 e and 40.1 Å³; the perfect host's Zn +0.61 e and 17.0 Å³", "elastic_dipole_eV": {"r²SCAN": [5.6, 5.6, 5.6, -0.6, -0.6, 0.6], "HSE06": [5.7, 5.7, 5.7, -0.7, -0.7, 0.7], "PBEsol": [5.5, 5.5, 5.5, -0.5, -0.5, 0.5]}, "relaxation_volume_Å3": {"r²SCAN": 18.1, "HSE06": 19.1, "PBEsol": 17.6}, "relaxation_volume_with_the_Fermi_level_at_the_conduction_band_Å3": {"r²SCAN": 34.3, "HSE06": 36.6, "PBEsol": 32.6}}, "saddle": {"charge": 1, "net_spin_μB": 0, "structure_in_r²SCAN": {"point_group_within_0.04_Å": "mm2", "in_words": "One H lies between the sites, with 1 Zn at 1.85 Å and 2 Te at 2.08 Å. The host's other largest moves are Zn by 0.35 Å.", "nearest_atoms_Å": ["H 0.00 0.00 0.00", "Zn 0.00 1.85 0.00", "Te -1.47 -0.07 -1.47", "Te 1.47 -0.07 1.47"]}, "Bader_charges_and_volumes_in_r²SCAN": "H -0.11 e and 6.1 Å³", "elastic_dipole_eV": {"r²SCAN": [2.7, 4.6, 2.7, 0.0, -2.0, 0.0], "HSE06": [2.5, 4.6, 2.5, 0.0, -2.1, 0.0], "PBEsol": [2.7, 4.4, 2.7, 0.0, -1.9, 0.0]}, "relaxation_volume_Å3": {"r²SCAN": 10.7, "HSE06": 10.9, "PBEsol": 10.5}, "relaxation_volume_with_the_Fermi_level_at_the_conduction_band_Å3": {"r²SCAN": 26.9, "HSE06": 28.5, "PBEsol": 25.5}}, "hop": {"largest_moves_between_its_ends": "H by (-1.6, -0.1, -1.5) Å and Zn by (0.7, 0.0, 0.7) Å", "barrier_eV": {"r²SCAN": 0.46, "HSE06": 0.54, "PBEsol": 0.32}, "migration_dipole_eV": {"r²SCAN": [-2.9, -1.0, -2.9, 0.0, -2.0, 0.0], "HSE06": [-3.1, -1.0, -3.1, 0.0, -2.1, 0.0], "PBEsol": [-2.8, -1.1, -2.8, 0.0, -1.9, 0.0]}, "migration_volume_Å3": {"r²SCAN": -7.4, "HSE06": -8.2, "PBEsol": -7.1}, "slopes_of_the_barrier": {"meV_per_%_of_biaxial_strain": {"(0 0 1), (1 0 0)": {"r²SCAN": 8, "HSE06": 8, "PBEsol": 8}, "(0 1 0)": {"r²SCAN": 47, "HSE06": 51, "PBEsol": 43}}, "meV_per_%_of_strain_under_uniaxial_stress": {"[1 1 0], [1 -1 0], [1 0 -1], [0 1 1], [0 1 -1]": {"r²SCAN": 4, "HSE06": 4, "PBEsol": 4}, "[1 0 1]": {"r²SCAN": 44, "HSE06": 47, "PBEsol": 41}}}, "classical_rates_with_an_assumed_prefactor_of_1e13_per_s": {"at_400_°C": {"log10_of_hops_per_s": {"r²SCAN": 9.6, "HSE06": 9.0, "PBEsol": 10.6}, "factor_at_1_GPa_of_pressure": {"r²SCAN": 2.2, "HSE06": 2.4, "PBEsol": 2.2}, "range_of_the_methods_in_decades": 1.7}}}, "agreement_of_the_methods": "Each of the defect's volumes and slopes has 3 methods. Of the 8 that aren't close to zero, they agree on every sign, and their range is a median 11% of the largest size.", "series_in_r²SCAN": {"hydrostatic_pressure": {"volume_change_%": [-1.5, 0.0, 1.5], "pressure_GPa": [0.77, 0.0, -0.72], "lowest_form": {"mean_distance_from_H_to_its_1_nearest_Te_Å": [1.683, 1.684, 1.685]}, "saddle": {"mean_distance_from_H_to_its_1_nearest_Zn_Å": [1.845, 1.853, 1.86]}, "barrier_eV": [0.425, 0.46, 0.494]}, "biaxial_strain_on_(0 0 1)_unless_another_is_named": {"strain_%": [-2.0, -1.0, 0.0, 1.0, 2.0], "stress_GPa": [-1.47, -0.71, 0.0, 0.66, 1.27], "volume_change_per_unit_strain": 0.91, "lowest_form": {"mean_distance_from_H_to_its_1_nearest_Te_Å": [1.687, 1.685, 1.684, 1.685, 1.686]}, "saddle": {"plane": ["(0 1 0)", "(0 1 0)", null, "(0 0 1)", "(0 0 1)"], "mean_distance_from_H_to_its_1_nearest_Zn_Å": [1.858, 1.855, 1.853, 1.864, 1.875]}, "barrier_eV": [0.375, 0.415, 0.46, 0.469, 0.481]}, "uniaxial_stress_along_[1 1 0]_unless_another_is_named": {"strain_%": [-1.0, 0.0, 1.0], "stress_GPa": [-0.7, 0.0, 0.66], "volume_change_per_unit_strain": 0.45, "lowest_form": {"direction": ["[1 -1 0]", null, "[1 1 0]"], "mean_distance_from_H_to_its_1_nearest_Te_Å": [1.685, 1.684, 1.685]}, "saddle": {"direction": ["[1 0 1]", null, "[1 0 -1]"], "mean_distance_from_H_to_its_1_nearest_Zn_Å": [1.862, 1.853, 1.851]}, "barrier_eV": [0.422, 0.46, 0.471]}}, "run_times": ["r²SCAN relaxation and search for lower states of the perfect supercell, in the DFT code (256 atoms): 479 s on 32 vCPUs (AMD EPYC).", "r²SCAN relaxation and search for lower states, in the DFT code (257 atoms): 1,291 s on 32 vCPUs (AMD EPYC 9755).", "r²SCAN relaxations and searches for lower states under strain of the perfect supercell, in the DFT code, 7 runs (256 atoms): 1,371 to 4,077 s each on 32 vCPUs (AMD EPYC, Intel Xeon).", "r²SCAN relaxations and searches for lower states under strain, in the DFT code (257 atoms): 5,896 s on 32 vCPUs (Intel Xeon).", "r²SCAN saddle search and search for lower states, in the DFT code (257 atoms): 6,714 s on 32 vCPUs (Intel Xeon).", "r²SCAN saddle searches and searches for lower states under strain, in the DFT code (257 atoms): 11,038 s on 32 vCPUs (AMD EPYC 9755).", "HSE06 relaxation and search for lower states of the perfect supercell, in the DFT code (256 atoms): 156 s on one H200.", "HSE06 relaxation and search for lower states, in the DFT code (257 atoms): 184 s on one H100.", "HSE06 saddle search and search for lower states, in the DFT code (257 atoms): 181 s on one H100.", "PBEsol relaxation and search for lower states of the perfect supercell, in the DFT code (256 atoms): 416 s on 32 vCPUs (Intel Xeon).", "PBEsol relaxation and search for lower states, in the DFT code (257 atoms): 1,081 s on 32 vCPUs (Intel Xeon).", "PBEsol saddle search and search for lower states, in the DFT code (257 atoms): 702 s on 32 vCPUs (Intel Xeon)."]}